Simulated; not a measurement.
{"formula": "Eu2O2(CN2)", "space_group": "P-3m1", "property": "Bader charges", "method": {"name": "r²SCAN, with Bader's analysis of the density", "program": "our DFT code", "known_error": "In our tests on over 100 crystals, our DFT code's and VASP's mean charges of an element differed by 0.01 e in the median, and by about 0.3 e at most, in perchlorates, where our DFT code's match a calculation with all the electrons."}, "notes": ["A Bader charge is not an oxidation state: in a salt it's usually smaller, and in an alloy it also counts how the atoms share the space.", "Our own script averages the atoms' charges, and gives any maximum of the density on a bond between two like atoms of a non-metal or metalloid to those atoms.", "Electrons between the atoms, as in an electride, count as an atom's unless the density has a maximum there.", "The remaining notes are on the crystal's structure and ground state.", "r²SCAN can make the volume of a compound of divalent Eu 5% too small. It also binds trivalent Eu too weakly, by about 0.6 eV for each Eu atom beyond its usual error, in our test against measurement.", "r²SCAN can choose the wrong magnetic order in a metal."], "caution": "The crystal's structure or ground state is in some doubt; see the notes after the results.", "structure": {"cell": {"a": 3.812, "c": 8.202}, "sites": [["Eu", "2d", "1/3", "2/3", 0.3188], ["C", "1a", 0, 0, 0], ["O", "2d", "1/3", "2/3", 0.6034], ["N", "2c", 0, 0, 0.1497]], "relaxed_in": "r²SCAN", "starting_structure": "a calculated one from the Materials Project"}, "values": {"mean_charges_e": {"Eu": 2.07, "C": 1.73, "O": -1.32, "N": -1.62}, "mean_basin_volumes_Å3": {"Eu": 15.7, "C": 7.9, "O": 13.9, "N": 18.1}}, "ground_state": {"method": "r²SCAN", "program": "our DFT code", "energy_above_hull_meV_per_atom": 0, "magnetic_order": "ferromagnetic", "kind_of_order_is_decided_in_this_method": false}, "notes_on_the_results": {"notes": ["The remaining notes are on the crystal's structure and ground state.", "Its Eu has a moment of about 6 μB, which marks it as trivalent, or nearly so. The real trivalent ion has no moment in its ground state, since its orbital moment, which is left out here, cancels its spin. r²SCAN also puts its one empty majority-spin 4f level at or just above the Fermi level, which closes any real gap or makes it far too narrow.", "The magnetic order is undecided, since the lowest states are too close to rank with confidence.", "The gap depends on the order: in r²SCAN and on the same k-points, another state, with opposed spins and no net moment, has a gap of 0.24 eV.", "r²SCAN puts europium's filled 4f states too high, which often closes a gap, and then makes its magnetic order unreliable. In that functional the crystal's electrons nearly fill whole bands, so the real one may well be a semiconductor."]}, "run_times": {"this_property": ["Our DFT code, r²SCAN single point with Bader charges (7 atoms, 882 k-points, spin-polarised): 57 s on 4 vCPUs (AMD EPYC)."]}}